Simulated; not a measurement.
{"formula": "TlSc3N2", "space_group": "P6_3/mmc", "property": "orbital make-up of the electronic states", "method": {"name": "r²SCAN, with Löwdin's projections of the states", "program": "our DFT code", "known_error": "In our tests on 61 crystals, our DFT code and VASP agreed within 0.05 eV on a centre and 1 point on a share nine times in ten, but another choice of orbitals often changes a share by 10 to 60% of itself, and typically moves a centre by 0.1 eV, or by 0.3 for an early metal's d and 0.7 for a metal's p."}, "notes": ["Our DFT code projects the states on free atoms' orbitals, made orthogonal by Löwdin's method, and our own script averages over energy, so counts and shares are approximate.", "A shell's centre is the mean energy of the middle 80% of its filled states, over all its element's atoms, and its marks are the means around their 10% and 90% points. Its count includes its share of the bonds, so a formally empty shell has one too.", "What a shell has below the lowest energy that is counted, as in the 2s bands of N, O and F, is left out, so its count can be short.", "Energies are from the Fermi level, and states are counted down to −12 eV, or −17 for Tl 6s. A shell may have gaps between its marks, so its centre is a mean and needn't be a level. Weight in a distant band can pull a mark far out, and the centre too.", "Densities of states are of both spins, and are converged to about 5%, except beside narrow peaks and in dips. Those at the Fermi level are averaged over about 0.1 eV, so beside a steep edge they take in its tail.", "The rest of the states lies in shells that aren't named, such as most elements' outer s, or in no orbital, as between the atoms. Most metals' empty p shells aren't projected on, so their neighbours' counts and shares take in part of that weight.", "The d shell of Sc is wide enough to take in part of the neighbours' states, so its weight in the filled states and at the Fermi level can be too high.", "These states are calculated without spin–orbit coupling, which would split Tl 6p."], "structure": {"cell": {"a": 3.253, "c": 19.929}, "sites": [["Tl", "2b", 0, 0, 0.25], ["Sc", "2a", 0, 0, 0], ["Sc", "4f", "1/3", "2/3", 0.1237], ["N", "4f", "1/3", "2/3", 0.5671]], "relaxed_in": "r²SCAN", "starting_structure": "a calculated one from the Open Quantum Materials Database"}, "values": {"filled_shells": {"Tl 6s": {"electrons_per_atom": 1.4, "centre_eV": -6.45, "lower_mark_eV": -9.2, "upper_mark_eV": -3.2}, "Tl 6p": {"electrons_per_atom": 2.3, "centre_eV": -2.3, "lower_mark_eV": -7.4, "upper_mark_eV": -0.7}, "Sc 3d": {"electrons_per_atom": 1.6, "centre_eV": -2.97, "lower_mark_eV": -5.3, "upper_mark_eV": -0.4}, "N 2p": {"electrons_per_atom": 4.2, "centre_eV": -4.12, "lower_mark_eV": -5.3, "upper_mark_eV": -3.3}}, "states_at_the_fermi_level_per_eV_per_atom": 0.31, "mean_states_per_eV_per_atom_in_ranges_from_the_fermi_level": {"−1.5 to 0 eV": 0.34, "−0.3 to 0 eV": 0.28, "0 to 0.3 eV": 0.33, "0 to 1.5 eV": 0.38}, "shares_at_the_fermi_level_percent": {"Sc 3d": 79, "Tl 6p": 13, "N 2p": 3, "Tl 6s": 2, "the rest": 3}, "states_at_the_fermi_level_per_eV_per_atom_of_its_element": {"Tl 6s": 0.039, "Tl 6p": 0.25, "Sc 3d": 0.49, "N 2p": 0.025}}, "ground_state": {"method": "r²SCAN", "program": "our DFT code", "energy_above_hull_meV_per_atom": 1, "magnetic_order": "none"}, "notes_on_the_results": {"notes": ["Within 1.5 eV of the Fermi level the density of states, per eV and atom and averaged over about 0.1 eV, is highest (0.77) at +1.45 eV. Within 1.5 eV of the Fermi level it is lowest (0.22) at +0.70 eV."]}, "run_times": {"this_property": ["Our DFT code, r²SCAN single point with density of states (12 atoms, 507 k-points, 2,116-point k-mesh for the density of states): 20 s on 16 vCPUs (Intel Xeon)."]}}